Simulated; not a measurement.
{"formula": "Fe4CuAl5", "space_group": "P4/mmm", "property": "orbital make-up of the electronic states", "method": {"name": "r²SCAN, with Löwdin's projections of the states", "program": "our DFT code", "known_error": "In our tests on 61 crystals, our DFT code and VASP agreed within 0.05 eV on a centre and 1 point on a share nine times in ten, but another choice of orbitals often changes a share by 10 to 60% of itself, and typically moves a centre by 0.1 eV, or by 0.3 for an early metal's d and 0.7 for a metal's p."}, "notes": ["Our DFT code projects the states on free atoms' orbitals, made orthogonal by Löwdin's method, and our own script averages over energy, so counts and shares are approximate.", "A shell's centre is the mean energy of the middle 80% of its filled states, over all its element's atoms, and its marks are the means around their 10% and 90% points. Its count includes its share of the bonds, so a formally empty shell has one too.", "Energies are from the Fermi level, and states are counted down to −12 eV, or −17 for Al 3p. A shell may have gaps between its marks, so its centre is a mean and needn't be a level. Weight in a distant band can pull a mark far out, and the centre too.", "Densities of states are of both spins, and are converged to about 5%, except beside narrow peaks and in dips. Those at the Fermi level are averaged over about 0.1 eV, so beside a steep edge they take in its tail.", "The rest of the states lies in shells that aren't named, such as most elements' outer s, or in no orbital, as between the atoms. Most metals' empty p shells aren't projected on, so their neighbours' counts and shares take in part of that weight.", "The remaining notes are on the crystal's structure and ground state.", "r²SCAN puts the magnetic metals Cr, Fe and Co too low in energy beside many of their compounds, so one that has been made can seem unstable, most of all where that element is among its competing phases.", "r²SCAN can give a metal moments that are too large, or that the real one lacks, and can choose the wrong order."], "caution": "The crystal's structure or ground state is in some doubt; see the notes after the results.", "values": {"filled_shells": {"Fe 3d": {"electrons_per_atom": 7.0, "centre_eV": -2.19, "lower_mark_eV": -4.3, "upper_mark_eV": -0.6}, "Cu 3d": {"electrons_per_atom": 9.7, "centre_eV": -4.1, "lower_mark_eV": -5.2, "upper_mark_eV": -2.9}, "Al 3p": {"electrons_per_atom": 2.4, "centre_eV": -4.2, "lower_mark_eV": -8.1, "upper_mark_eV": -1.2}}, "states_at_the_fermi_level_per_eV_per_atom": 0.37, "mean_states_per_eV_per_atom_in_ranges_from_the_fermi_level": {"−1.5 to 0 eV": 0.8, "−0.3 to 0 eV": 0.45, "0 to 0.3 eV": 0.47, "0 to 1.5 eV": 0.51}, "shares_at_the_fermi_level_percent": {"Fe 3d": 69, "Al 3p": 17, "Cu 3d": 2, "the rest": 12}, "states_at_the_fermi_level_per_eV_per_atom_of_its_element": {"Fe 3d": 0.65, "Cu 3d": 0.062, "Al 3p": 0.13}}, "structure": {"cell": {"a": 2.973, "c": 14.007}, "sites": [["Fe", "2g", 0, 0, 0.2032], ["Fe", "2g", 0, 0, 0.4052], ["Cu", "1a", 0, 0, 0], ["Al", "1d", 0.5, 0.5, 0.5], ["Al", "2h", 0.5, 0.5, 0.1071], ["Al", "2h", 0.5, 0.5, 0.3007]], "relaxed_in": "r²SCAN", "starting_structure": "a calculated one from the Alexandria database"}, "ground_state": {"method": "r²SCAN", "program": "our DFT code", "energy_above_hull_meV_per_atom": 40, "magnetic_order": "antiferromagnetic"}, "notes_on_the_results": {"notes": ["Within 1.5 eV of the Fermi level the density of states, per eV and atom and averaged over about 0.1 eV, is highest (1.14) at −1.10 eV. Within 1.5 eV of the Fermi level it is lowest (0.37) at the Fermi level.", "The remaining notes are on the crystal's structure and ground state.", "Another structure of this formula, one from Alexandria in space group P4/mmm too, with much the same sites but 4% larger in volume, lies 19 meV per atom below the crystal."]}, "run_times": {"this_property": ["Our DFT code, r²SCAN single point with density of states (20 atoms, 243 k-points, 1,280-point k-mesh for the density of states, spin-polarised): 35 s on 16 vCPUs (AMD EPYC)."]}}